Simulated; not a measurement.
{"material": "C2/m TaAs₂(20-1) on P6₃/mmc La(0001)", "family": "joints between two conductors", "design": {"substrate": "La", "film": "TaAs2", "fit": 1}, "method": "One abrupt interface between two stoichiometric slabs in vacuum, at 0 K, with the film strained to the substrate. Indices are on the axes of each space group's standard setting. Each crystal was relaxed beforehand in r²SCAN+rVV10 in VASP. The learned potential PET-MAD ranked its faces and endings, and with D3 chose the arrangement, and but for magnetic metals and some other magnets set the film's thinning and inner displacements and each slab's far face, which DFT holds as they are. r²SCAN+rVV10 in our DFT code (PAW, 480 eV, dipole correction) relaxed up to 6 Å on each side of the interface, and the same atoms of each slab alone, for up to three pairs of endings. The values are those of the pair with the highest work of separation less the cost of its two cuts, which is the potential's less what the bare slabs gain in DFT.", "check_against_measurements": {"summary": "The works were compared with published values for 30 pairs. The 6 pairs of solid elements, whose values rest on estimated surface energies, were 0.27 J/m² off (root mean square), but the 24 of a metal on a carbide, nitride or boride, mostly measured as liquid drops and then raised by 28% (the median by which the solid metals' calculated surface energies exceed their liquids' measured surface tensions), were 1.3 J/m² too high on average, and their differences hardly beat predicting none (1.15 against 1.26 J/m²). The work functions of 41 faces, nearly all of elements, were 0.31 eV off, and 0.11 eV too low on average. Works between other compounds, and the distance, are unchecked. About a fifth of the library was added after this comparison: most of its magnets, ordered alloys and semimetals, every crystal of over 24 atoms, and those with Pr, Nd or a noble gas.", "properties": {"work of separation": {"bar": "missed, with an error in a change of 1.18 J/m², against a bar of 0.45 and 1.44 for predicting no change", "least_change_taken_as_resolved": "1.45 J/m²"}, "contact potential": {"bar": "missed, with an error in a change of 0.41 eV, against a bar of 0.30 and 0.82 for predicting no change", "least_change_taken_as_resolved": "0.45 eV"}}}, "warnings": ["Nothing tests how far the two crystals would react in time, or whether this interface could be grown. Other faces, endings or oxygen contents can give very different values."], "caution": "Some of these results are doubtful; see the notes after them.", "substrate": {"formula": "La", "space_group": "P6_3/mmc", "lattice_lengths_A": [3.75, 3.75, 11.956], "face": "(0001)", "cells_in_the_ending": 1, "outer_planes_before_relaxing": "La, La at 3.0 Å", "bare_work_function_eV": 3.34}, "film": {"formula": "TaAs2", "space_group": "C2/m", "lattice_lengths_A": [9.348, 3.406, 7.78], "face": "(20-1)", "cells_in_the_ending": 1, "outer_planes_before_relaxing": "As₂, Ta at 0.8 Å, Ta at 1.9 Å, As₂ at 2.6 Å", "on_the_relaxed_bare_face": "each element's outermost atom lies at a depth of 0.0 Å for As and 0.9 Å for Ta", "note": "The lattice lengths are the unstrained crystal's, and the bare levels the strained film's.", "bare_work_function_eV": 5.25}, "fit": "7 cells of TaAs₂(20-1) on 13 of La(0001), with [1-72] along [7-5-20], in 158.3 Å² and 178 atoms; the film is strained by −0.6% and −1.8% in the plane and +0.7% along its normal", "values": {"work_of_separation_J_per_m2": 2.77, "shortest_distance_across_A": 2.86, "contact_potential_eV": 1.91}, "standard_errors": {}, "definitions": {"work_of_separation_J_per_m2": "The energy to part the interface into two relaxed slabs, with the film still strained.", "shortest_distance_across_A": "The shortest distance between an atom of the substrate and one of the film.", "contact_potential_eV": "The film's work function less the substrate's, on the bare faces that join."}, "search": ["the learned potential PET-MAD, with D3's dispersion, relaxed 32 placings, and has a work of separation of 2.94 J/m² for this one", "La ends, before relaxing and in one cell of its face, in La, La at 3.0 Å", "TaAs₂ ends, before relaxing and in one cell of its face, in As₂, Ta at 0.8 Å, Ta at 1.9 Å, As₂ at 2.6 Å"], "other_endings": [], "bonding": "shortest distance across 2.86 Å (As–La, the film's atom first); contacts within 1.17 times their covalent radii and 0.7 Å of both atoms' shortest: As–La 22.1 per nm² at 2.86–3.54 Å, Ta–La 3.2 per nm² at 3.20–3.45 Å", "structure": {"cell_A": [[-3.75, 12.991, 0.0], [-9.376, -9.743, 0.0], [0.0, 0.0, 38.4]], "symbols": "La La La La La La La La La La La La La La La La La La La La La La La La La La La La La La La La La La La La La La La La La La La La La La La La La La La La As As Ta Ta As As As As Ta Ta As As As As Ta Ta As As As As Ta Ta As As As As Ta Ta As As As As Ta Ta As As As As Ta Ta As As As As Ta Ta As As As As Ta Ta As As As As Ta Ta As As As As Ta Ta As As As As Ta Ta As As As As Ta Ta As As As As Ta Ta As As As As Ta Ta As As As As Ta Ta As As As As Ta Ta As As As As Ta Ta As As As As Ta Ta As As As As Ta Ta As As As As Ta Ta As As", "substrate_atoms": 52, "positions_from_the_learned_potential_A": [[-7.5, -4.34, 7.64], [-7.49, -6.51, 10.41], [-7.16, -4.28, 13.44], [-9.19, -4.8, 16.56], [-9.37, -1.09, 7.64], [-9.36, -3.26, 10.41], [-9.32, -1.34, 13.42], [-11.55, -1.86, 16.41], [-11.25, 2.16, 7.64], [-11.24, -0.01, 10.41], [-11.22, 1.97, 13.48], [-4.45, 10.67, 16.3], [-5.62, -1.09, 7.64], [-5.61, -3.26, 10.41], [-5.35, -0.99, 13.31], [-7.6, -1.45, 16.31], [-7.5, 2.16, 7.64], [-7.49, -0.01, 10.41], [-7.43, 1.87, 13.28], [-9.9, 1.36, 16.34], [-9.37, 5.41, 7.64], [-9.36, 3.24, 10.41], [-9.11, 5.22, 13.55], [-11.88, 4.39, 16.2], [-3.75, 2.16, 7.64], [-3.74, -0.01, 10.41], [-3.61, 2.13, 13.28], [-5.44, 1.49, 16.52], [-5.62, 5.41, 7.64], [-5.61, 3.24, 10.41], [-5.58, 5.15, 13.56], [-7.97, 4.21, 16.43], [-7.5, 8.65, 7.64], [-7.49, 6.48, 10.41], [-7.17, 8.68, 13.15], [-5.86, -5.63, 16.03], [-9.37, -7.58, 7.64], [-13.11, 3.24, 10.41], [-9.03, -7.43, 13.35], [-1.82, 1.25, 16.37], [-1.87, 5.41, 7.64], [-1.86, 3.24, 10.41], [-1.73, 5.15, 13.36], [-3.94, 4.8, 16.38], [-3.75, 8.65, 7.64], [-3.74, 6.48, 10.41], [-3.56, 8.37, 13.5], [-6.3, 7.6, 16.34], [-1.87, -1.09, 7.64], [-5.61, 9.73, 10.41], [-1.57, -1.1, 13.45], [-4.37, -2.16, 16.06], [-9.36, -7.28, 30.76], [-2.59, -0.25, 30.53], [-0.08, -0.05, 29.84], [-4.03, -1.75, 28.8], [-1.48, -1.52, 28.18], [-0.7, 1.71, 27.92], [-4.22, -1.94, 26.07], [-1.02, -1.05, 25.85], [-0.88, 1.52, 25.24], [-2.43, -2.5, 24.13], [-2.29, 0.06, 23.52], [-8.47, -8.78, 23.28], [-2.62, -2.71, 21.42], [-1.8, 0.53, 21.19], [-8.64, -8.97, 20.53], [-3.19, -0.9, 19.49], [-0.66, -0.63, 18.67], [-9.26, -7.11, 18.62], [-10.7, 3.39, 30.76], [-3.93, 10.42, 30.53], [-10.79, 0.88, 29.84], [-5.37, 8.92, 28.8], [-2.82, 9.15, 28.18], [-11.41, 2.64, 27.92], [-5.56, 8.73, 26.07], [-11.73, -0.12, 25.85], [-11.6, 2.45, 25.24], [-3.77, 8.17, 24.13], [-3.62, 10.73, 23.52], [-9.81, 1.9, 23.27], [-3.99, 7.96, 21.47], [-12.53, 1.48, 21.19], [-10.0, 1.67, 20.5], [-4.54, 9.74, 19.56], [-11.5, 0.18, 18.62], [-10.45, 3.51, 18.6], [-8.28, 1.07, 30.76], [-10.9, -1.65, 30.53], [-8.38, -1.44, 29.84], [-2.96, 6.6, 28.8], [-9.78, -2.91, 28.18], [-9.0, 0.32, 27.92], [-3.15, 6.41, 26.07], [-9.32, -2.44, 25.85], [-9.19, 0.13, 25.24], [-10.73, -3.89, 24.13], [-10.59, -1.33, 23.52], [-7.39, -0.43, 23.27], [-10.94, -4.11, 21.51], [-10.11, -0.84, 21.21], [-7.6, -0.67, 20.51], [-2.15, 7.41, 19.65], [-9.18, -2.23, 18.6], [-8.04, 1.2, 18.58], [-5.87, -1.25, 30.76], [-8.49, -3.97, 30.53], [-5.97, -3.76, 29.84], [-9.92, -5.46, 28.8], [-7.37, -5.23, 28.18], [-6.59, -2.0, 27.92], [-10.11, -5.65, 26.07], [-6.91, -4.76, 25.85], [-6.78, -2.19, 25.24], [-8.32, -6.21, 24.13], [-8.18, -3.65, 23.52], [-4.98, -2.75, 23.27], [-8.49, -6.44, 21.47], [-7.68, -3.17, 21.22], [-5.17, -2.94, 20.49], [-9.11, -4.66, 19.68], [-6.68, -4.39, 18.6], [-5.69, -1.02, 18.61], [-2.39, 4.78, 30.76], [-5.01, 2.07, 30.53], [-2.49, 2.27, 29.84], [-6.44, 0.57, 28.8], [-3.89, 0.8, 28.18], [-3.11, 4.03, 27.92], [-6.63, 0.38, 26.07], [-3.43, 1.27, 25.85], [-3.29, 3.84, 25.24], [-4.84, -0.18, 24.13], [-4.7, 2.38, 23.52], [-1.5, 3.28, 23.29], [-5.03, -0.42, 21.47], [-4.23, 2.87, 21.24], [-1.71, 3.07, 20.58], [-5.67, 1.4, 19.7], [-3.25, 1.64, 18.81], [-2.15, 4.95, 18.66], [-3.46, -3.57, 30.76], [-6.08, -6.29, 30.53], [-7.31, 6.91, 29.84], [-7.51, -7.78, 28.8], [-8.71, 5.44, 28.18], [-4.18, -4.32, 27.92], [-7.7, -7.97, 26.07], [-8.25, 5.91, 25.85], [-4.37, -4.51, 25.24], [-9.66, 4.46, 24.13], [-5.77, -5.97, 23.52], [-6.33, 7.93, 23.26], [-9.86, 4.26, 21.44], [-5.3, -5.49, 21.15], [-6.52, 7.72, 20.47], [-6.71, -6.94, 19.48], [-7.98, 6.24, 18.6], [-6.99, 9.6, 18.54], [-4.8, 7.1, 30.76], [-7.42, 4.39, 30.53], [-4.9, 4.59, 29.84], [-8.85, 2.89, 28.8], [-6.3, 3.12, 28.18], [-5.52, 6.35, 27.92], [-9.04, 2.7, 26.07], [-5.84, 3.59, 25.85], [-5.7, 6.16, 25.24], [-7.25, 2.14, 24.13], [-7.11, 4.7, 23.52], [-3.92, 5.6, 23.28], [-7.48, 1.91, 21.5], [-6.63, 5.2, 21.2], [-4.11, 5.37, 20.52], [-8.03, 3.7, 19.62], [-5.63, 3.84, 18.61], [-4.53, 7.21, 18.6]], "relaxed_positions_A": [[-7.5, -4.34, 7.64], [-7.49, -6.51, 10.41], [-7.4, -4.11, 13.4], [-9.1, -5.23, 16.46], [-9.37, -1.09, 7.64], [-9.36, -3.26, 10.41], [-9.21, -0.95, 13.53], [-11.23, -2.04, 16.7], [-11.25, 2.16, 7.64], [-11.24, -0.01, 10.41], [-11.18, 2.31, 13.52], [-3.95, 10.76, 16.41], [-5.62, -1.09, 7.64], [-5.61, -3.26, 10.41], [-5.45, -0.85, 13.57], [-7.24, -2.09, 16.57], [-7.5, 2.16, 7.64], [-7.49, -0.01, 10.41], [-7.37, 2.22, 13.57], [-9.5, 1.27, 16.48], [-9.37, 5.41, 7.64], [-9.36, 3.24, 10.41], [-9.19, 5.49, 13.47], [-11.41, 4.48, 16.29], [-3.75, 2.16, 7.64], [-3.74, -0.01, 10.41], [-3.6, 2.32, 13.43], [-5.34, 1.27, 16.65], [-5.62, 5.41, 7.64], [-5.61, 3.24, 10.41], [-5.52, 5.55, 13.57], [-7.66, 4.34, 16.57], [-7.5, 8.65, 7.64], [-7.49, 6.48, 10.41], [-7.32, 8.87, 13.39], [-5.55, -5.51, 16.18], [-9.37, -7.58, 7.64], [-13.11, 3.24, 10.41], [-9.16, -7.31, 13.55], [-1.61, 1.13, 16.4], [-1.87, 5.41, 7.64], [-1.86, 3.24, 10.41], [-1.75, 5.53, 13.61], [-3.63, 4.49, 16.47], [-3.75, 8.65, 7.64], [-3.74, 6.48, 10.41], [-3.62, 8.75, 13.61], [-5.84, 7.71, 16.46], [-1.87, -1.09, 7.64], [-5.61, 9.73, 10.41], [-1.73, -0.92, 13.43], [-3.88, -2.03, 16.21], [-9.01, -7.11, 30.97], [-2.25, -0.09, 30.73], [0.27, 0.12, 30.05], [-3.68, -1.58, 29.0], [-1.13, -1.35, 28.39], [-0.35, 1.88, 28.13], [-3.87, -1.77, 26.28], [-0.67, -0.88, 26.06], [-0.53, 1.69, 25.44], [-2.08, -2.33, 24.33], [-1.94, 0.23, 23.72], [-8.12, -8.61, 23.49], [-2.29, -2.54, 21.61], [-1.47, 0.7, 21.38], [-8.3, -8.81, 20.72], [-2.87, -0.72, 19.67], [-0.38, -0.52, 18.83], [-8.91, -7.04, 18.8], [-10.35, 3.56, 30.97], [-3.58, 10.58, 30.73], [-10.44, 1.04, 30.05], [-5.02, 9.09, 29.0], [-2.47, 9.32, 28.39], [-11.06, 2.81, 28.13], [-5.21, 8.9, 26.28], [-11.38, 0.05, 26.06], [-11.25, 2.62, 25.44], [-3.42, 8.34, 24.33], [-3.28, 10.9, 23.72], [-9.46, 2.07, 23.49], [-3.66, 8.12, 21.68], [-12.18, 1.64, 21.38], [-9.65, 1.84, 20.72], [-4.2, 9.9, 19.74], [-11.17, 0.29, 18.79], [-10.1, 3.64, 18.78], [-7.94, 1.24, 30.97], [-10.55, -1.48, 30.73], [-8.03, -1.28, 30.05], [-2.61, 6.77, 29.0], [-9.44, -2.74, 28.39], [-8.65, 0.49, 28.13], [-2.8, 6.58, 26.28], [-8.97, -2.27, 26.06], [-8.84, 0.3, 25.44], [-10.38, -3.73, 24.33], [-10.24, -1.16, 23.72], [-7.04, -0.26, 23.5], [-10.59, -3.96, 21.69], [-9.76, -0.67, 21.43], [-7.24, -0.47, 20.77], [-1.83, 7.59, 19.9], [-8.84, -1.94, 18.93], [-7.72, 1.37, 18.82], [-5.52, -1.08, 30.97], [-8.14, -3.8, 30.73], [-5.62, -3.6, 30.05], [-9.57, -5.3, 29.0], [-7.02, -5.06, 28.39], [-6.24, -1.83, 28.13], [-9.77, -5.49, 26.28], [-6.56, -4.59, 26.06], [-6.43, -2.02, 25.44], [-7.97, -6.05, 24.33], [-7.83, -3.48, 23.72], [-4.63, -2.58, 23.49], [-8.16, -6.26, 21.62], [-7.35, -3.0, 21.4], [-4.83, -2.79, 20.7], [-8.78, -4.45, 19.76], [-6.39, -4.27, 18.74], [-5.37, -0.93, 18.8], [-2.04, 4.95, 30.97], [-4.66, 2.23, 30.73], [-2.14, 2.44, 30.05], [-6.09, 0.74, 29.0], [-3.54, 0.97, 28.39], [-2.76, 4.2, 28.13], [-6.28, 0.55, 26.28], [-3.08, 1.44, 26.06], [-2.94, 4.01, 25.44], [-4.49, -0.01, 24.33], [-4.35, 2.55, 23.72], [-1.14, 3.45, 23.5], [-4.67, -0.25, 21.65], [-3.87, 3.03, 21.42], [-1.36, 3.25, 20.74], [-5.32, 1.56, 19.86], [-2.94, 1.81, 18.87], [-1.84, 5.15, 18.81], [-3.11, -3.4, 30.97], [-5.73, -6.12, 30.73], [-6.96, 7.08, 30.05], [-7.16, -7.62, 29.0], [-8.36, 5.61, 28.39], [-3.83, -4.15, 28.13], [-7.35, -7.81, 26.28], [-7.9, 6.08, 26.06], [-4.02, -4.34, 25.44], [-9.31, 4.63, 24.33], [-5.42, -5.8, 23.72], [-5.98, 8.1, 23.49], [-9.52, 4.42, 21.63], [-4.96, -5.33, 21.35], [-6.17, 7.88, 20.7], [-6.36, -6.78, 19.65], [-7.64, 6.39, 18.77], [-6.65, 9.72, 18.74], [-4.45, 7.27, 30.97], [-7.07, 4.55, 30.73], [-4.55, 4.76, 30.05], [-8.5, 3.05, 29.0], [-5.95, 3.29, 28.39], [-5.17, 6.52, 28.13], [-8.69, 2.87, 26.28], [-5.49, 3.76, 26.06], [-5.36, 6.33, 25.44], [-6.9, 2.31, 24.33], [-6.76, 4.87, 23.72], [-3.56, 5.78, 23.5], [-7.13, 2.08, 21.69], [-6.28, 5.36, 21.41], [-3.76, 5.54, 20.76], [-7.69, 3.88, 19.81], [-5.33, 3.98, 18.79], [-4.22, 7.34, 18.84]], "largest_force_eV_per_A": 0.073}, "notes_on_the_results": {"warnings": ["TaAs₂ has few states at its Fermi level, which its faces, strain or doping can therefore move, and it's calculated without spin–orbit coupling.", "The joined cell has rearranged, moving an atom of La in La by 2.4 Å, and another search could end elsewhere."]}, "run_times": ["structure search with the learned potential PET-MAD and D3 (178 atoms): 274 s on 16 vCPUs (Intel Xeon).", "r²SCAN+rVV10 relaxation of a slab in our DFT code, 2 runs (126 to 178 atoms): 133 to 3,394 s each on 16 vCPUs (AMD EPYC).", "r²SCAN+rVV10 single point of a slab in our DFT code (178 atoms): 485 s on 60 vCPUs (Intel Xeon).", "r²SCAN+rVV10 relaxation of a slab in our DFT code (52 atoms): 191 s on 16 vCPUs (AMD EPYC).", "r²SCAN+rVV10 single point of a slab in our DFT code (52 atoms): 239 s on 16 vCPUs (AMD EPYC).", "r²SCAN+rVV10 single point of a slab in our DFT code (126 atoms): 266 s on 16 vCPUs (Intel Xeon)."]}